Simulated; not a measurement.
{"formula": "SnCl4·2H2O", "space_group": "Pbcn", "property": "Mössbauer parameters", "of": {"nucleus": "119Sn"}, "method": {"name": "r²SCAN+rVV10", "program": "dft", "known_error": "In our tests its isomer shifts missed 27 measured ones by 0.12 mm/s on average, and its splittings were typically a quarter off, and too large for tin(II)."}, "notes": ["The parameters are for atoms at rest. Velocities are for the γ ray of 23.87 keV. The splitting has the sign of eQVzz, for the excited level's tabulated quadrupole moment Q of −132 mb (Stone, IAEA, INDC(NDS)-0833, 2021).", "The isomer shift is against CaSnO₃ or SnO₂, from the density at the nucleus by a straight line that is fitted to the measured shifts of 27 sites. How well it ranks similar crystals hasn't been tested.", "Spin–orbit coupling is left out, which can move the gradients at and beside Sn. In our tests it moved some heavy elements' by next to nothing, and Bi's in Bi₂Se₃ by over half.", "The remaining notes are on the crystal's structure and ground state.", "In a crystal of molecules, the gap in r²SCAN+rVV10 was typically 35 to 45% narrower than by G₀W₀ in our tests."], "values": {"sites": {"Sn": {"isomer_shift_mm_per_s": 0.51, "quadrupole_splitting_mm_per_s": 1.14, "Vzz_1e21_V_per_m2": -13.7, "asymmetry": 0.14, "Vzz_axis": "towards a neighbouring Cl"}}}, "structure": {"cell": {"a": 9.17, "b": 7.115, "c": 11.02}, "sites": [["Sn", "4c", 0, 0.06, 0.25], ["O", "8d", 0.0743, 0.1697, 0.6364], ["H", "8d", 0.0218, 0.2007, 0.5615], ["H", "8d", 0.1793, 0.1847, 0.6228], ["Cl", "8d", 0.0857, 0.2916, 0.1026], ["Cl", "8d", 0.2253, 0.0275, 0.3496]], "relaxed_in": "r²SCAN+rVV10", "starting_structure": "a calculated one from the Materials Project"}, "ground_state": {"method": "r²SCAN+rVV10", "program": "dft", "energy_above_hull_meV_per_atom": 0, "magnetic_order": "none"}, "notes_on_the_results": {"notes": ["By Löwdin's projections, Sn's valence shell holds 0.98 s and 1.65 p electrons, of which the p orbital along the axis of Vzz holds 0.59 electrons, and the two across it 0.53 each on average. These counts move charge from anions to cations, so they compare only between sites with like neighbours, and to about 0.03 electron. In our tests an imbalance of under 0.2 electron followed the gradient poorly. In a few test crystals an s electron was worth about +3.6 mm/s of shift, and a p electron −0.4."]}, "run_times": {"this_property": ["r²SCAN+rVV10 single point with electric field gradients (44 atoms, 60 k-points): 20 s on 16 vCPUs (Intel Xeon).", "r²SCAN+rVV10 single point (44 atoms, 60 k-points): 31 s on 16 vCPUs (Intel Xeon).", "Together these used 14 vCPU-minutes."]}}